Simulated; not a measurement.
{"formula": "CHLiO2", "space_group": "C2/c", "property": "orbital make-up of the electronic states", "method": {"name": "r²SCAN+rVV10, with Löwdin's projections of the states", "program": "our DFT code", "known_error": "In our tests on 61 crystals, our DFT code and VASP agreed within 0.05 eV on a centre and 1 point on a share nine times in ten, but another choice of orbitals often changes a share by 10 to 60% of itself, and typically moves a centre by 0.1 eV, or by 0.3 for an early metal's d and 0.7 for a metal's p."}, "notes": ["Our DFT code projects the states on free atoms' orbitals, made orthogonal by Löwdin's method, and our own script averages over energy, so counts and shares are approximate.", "A shell's centre is the mean energy of the middle 80% of its filled states, over all its element's atoms, and its marks are the means around their 10% and 90% points. Its count includes its share of the bonds, so a formally empty shell has one too.", "What a shell has below the lowest energy that is counted, as in the 2s bands of N, O and F, is left out, so its count can be short.", "Energies are from the valence-band top, and states are counted down to −12 eV. A shell may have gaps between its marks, so its centre is a mean and needn't be a level. Weight in a distant band can pull a mark far out, and the centre too.", "The shares of the highest filled and the lowest empty state are means over any states that are degenerate with them. Those within 0.3 eV can differ, since a flatter band nearby can outweigh that state.", "The rest of the states lies in shells that aren't named, such as most elements' outer s, or in no orbital, as between the atoms. Most metals' empty p shells aren't projected on, so their neighbours' counts and shares take in part of that weight.", "The remaining notes are on the crystal's structure and ground state.", "The gap in r²SCAN+rVV10 is typically 20 to 30% too narrow, by our tests."], "values": {"filled_shells": {"H 1s": {"electrons_per_atom": 0.8, "centre_eV": -4.73, "lower_mark_eV": -8.5, "upper_mark_eV": -0.2}, "C 2p": {"electrons_per_atom": 2.0, "centre_eV": -5.27, "lower_mark_eV": -8.3, "upper_mark_eV": -3.6}, "O 2p": {"electrons_per_atom": 4.8, "centre_eV": -2.38, "lower_mark_eV": -6.3, "upper_mark_eV": -0.2}}, "shares_within_0.3_eV_of_the_valence_band_top_percent": {"O 2p": 88, "H 1s": 8, "C 2p": 1, "the rest": 2}, "shares_within_0.3_eV_of_the_conduction_band_bottom_percent": {"C 2p": 52, "O 2p": 35, "H 1s": 1, "the rest": 12}, "shares_of_the_highest_filled_state_percent": {"O 2p": 88, "H 1s": 8, "C 2p": 2, "the rest": 2}, "shares_of_the_lowest_empty_state_percent": {"C 2p": 52, "O 2p": 35, "the rest": 13}}, "structure": {"cell": {"a": 11.909, "b": 11.904, "c": 13.282, "beta": 99.79}, "sites": [["Li", "8f", 0.0024, 0.1699, 0.0049], ["Li", "8f", 0.0055, 0.4047, 0.9112], ["Li", "8f", 0.0826, 0.024, 0.158], ["Li", "8f", 0.1669, 0.4434, 0.7501], ["H", "8f", 0.0734, 0.2965, 0.1871], ["H", "8f", 0.1657, 0.1795, 0.7665], ["H", "8f", 0.2311, 0.1166, 0.4248], ["H", "8f", 0.2322, 0.3597, 0.0324], ["C", "8f", 0.0516, 0.3616, 0.1274], ["C", "8f", 0.1111, 0.2086, 0.6954], ["C", "8f", 0.1588, 0.0884, 0.3666], ["C", "8f", 0.2514, 0.1076, 0.0417], ["O", "8f", 0.0097, 0.3284, 0.0393], ["O", "8f", 0.0607, 0.0971, 0.3878], ["O", "8f", 0.0685, 0.1343, 0.6331], ["O", "8f", 0.0713, 0.462, 0.1528], ["O", "8f", 0.0962, 0.312, 0.6836], ["O", "8f", 0.1499, 0.1045, 0.0551], ["O", "8f", 0.1635, 0.4233, 0.8949], ["O", "8f", 0.1821, 0.0506, 0.2843]], "relaxed_in": "r²SCAN+rVV10", "starting_structure": "a measured one from the Crystallography Open Database"}, "ground_state": {"method": "r²SCAN+rVV10", "program": "our DFT code", "energy_above_hull_meV_per_atom": 127, "magnetic_order": "none"}, "run_times": {"this_property": ["Our DFT code, r²SCAN+rVV10 single point with density of states (80 atoms, 3×3×3 k-mesh, 245-point k-mesh for the density of states): 3.0 min on 16 vCPUs (AMD EPYC)."]}}